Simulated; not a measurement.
{"fragment": "I", "formula": "I", "covered_by": "PF3*, 7 in the cell, or 4.4 a nm²", "face": "MnP-type RhSi(011)", "about": "Part of a network of reactions for the thermal atomic layer deposition of RhSi on itself. The slab was cut from the crystal at rev-vdW-DF2's lattice (a = 5.570, b = 3.107, c = 6.393 Å), and is 7.0 Å thick, with its lowest 50% of atoms held and Si outermost. In rev-vdW-DF2 it had the lowest surface energy of 38 endings of 9 low-index faces that aren't polar, each in its smallest cell, at chemical potentials midway between those of the film's equilibria with its two neighbouring solids. In rev-vdW-DF2's tests of this slab with Cl, CO and an adatom, a finer k-mesh than the energies' moved an energy of adsorption by up to 0.02 eV (1.2%), and more held layers by 0.05 eV (3.8%), where the percentages are of those energies' mean size. The film is taken to be this form of the crystal, though it may grow in another, or be amorphous.", "method": "Plane-wave PAW DFT in our DFT code. rev-vdW-DF2 made the structures and vibrations, from starts that learned potentials proposed, and r²SCAN+rVV10, optB88-vdW and RPBE are single points on those structures. optB88-vdW is close kin to rev-vdW-DF2, so their agreement shows little. RPBE has no dispersion, so it binds large fragments too weakly, to the slab and to each other. A star marks what is adsorbed. Energies are electronic, with no zero-point energy unless they say so. PET-MAD ran with D3 dispersion. The slab is Rh48Si48, with its lowest 48 atoms held, in a cell of 1.58 nm² by 22.5 Å, with a dipole correction. Its k-mesh is 2×2 shifted for structures and 2×2 shifted for energies, which are extrapolated from a Gaussian smearing of 0.2 eV. Each energy had a search for lower electronic states. rev-vdW-DF2's also tested for a magnet, and the other methods have spin only where it found one. In a bond or a structure the slab's atoms are marked (s) and the layer's (l), and z is from the slab's highest atom under the layer alone. Atoms count as bonded within 1.22 times the sum of their covalent radii plus 0.1 Å, and hollows of different stacking aren't told apart. Wavenumbers are with the slab held still, so by the reduced mass the stretch of a bond to one of its atoms is too low, by up to about half where that atom is much the lighter. The layer is held still too, so the stretch of a heavy atom's bond to one of its light atoms can be several times too low. The layer's copies are spectators, and whatever the equation names is added to them. Every structure has that same count, which stay whole on the slab but are arranged anew, and its energy is taken against the layer alone, as its own search arranged it, which needn't be the lowest way. What is added can squeeze the spectators into the rest of a small cell, which can cost more than on a wide face at this coverage. Only a metal atom that is added, bare or in a complex, may bond to spectators, and not if one of its ligands is their like. Any other bond to one counts as another species, and so as another step. Whether such a layer would form, or last at a process's temperature, isn't tested here.", "the_layer_alone_in_rev-vdW-DF2": {"copies_by_their_bonds": {"P to 1 Rh": 7}}, "known_errors": ["Against 9 binding energies of H, O and small molecules on Ru, Rh and Ir, derived from measurements, the mean absolute error was 0.33 eV (29% of the mean size) in rev-vdW-DF2, 0.49 (43%) in r²SCAN+rVV10, 0.33 (29%) in optB88-vdW and 0.29 (25%) in RPBE. In rev-vdW-DF2, all of them were too strong. RPBE's error is mostly that of NH₃ and two alkanes, which it binds too weakly or not at all. In rev-vdW-DF2, 7 differences between them of over 0.2 eV (0.61 on average) were 25% off, and 100% had the right sign. So rev-vdW-DF2 missed our pass mark (0.2 eV and 25%, with differences under 50% off and 85% right in sign). Trends between faces are barely tested. No measured case had a halogen, a precursor or a large ligand, or was on Mo or a compound.", "That check is of clean faces. Among spectators only two values were checked, water's binding among O on Ru and CO's barrier to burning among O on Rh (with 0.44 of a layer, against the measured 0.5), and the mean absolute error was 0.18 eV (20% of the mean size) in rev-vdW-DF2, 0.33 (37%) in r²SCAN+rVV10, 0.18 (21%) in optB88-vdW and 0.27 (30%) in RPBE. These are too few for a pass.", "A lower arrangement may exist. A fragment that is no step's reactant has seldom had such a start.", "Of 161 random states and tops on covered faces, a search twice as long from another seed found one lower by over 0.1 eV for 29 (18%), by 1.12 eV at most, and only a higher one for 25. It found one for 1 of the 2 that had none.", "In 14 random cases with no spin in the narrower cells, VASP's r²SCAN+rVV10 gave the saddles' heights over their two ends within 0.008 eV of this program's on average (1.0% of their mean size), and 0.04 eV at worst."], "search": "The learned potential PET-MAD relaxed 64 starts, and then 32 changes to the lowest. Some were set aside, as a spectator broke up (14 starts). Another learned potential relaxed the lowest again. DFT relaxed 5 of the proposed structures.", "reaction": "I(g) → I*", "its_energy_eV": {"covered": {"rev-vdW-DF2": -2.2, "r²SCAN+rVV10": -2.33, "optB88-vdW": -2.22, "RPBE": -1.34, "range": "0.99 eV, 49% of their mean size (0.13 eV without RPBE)", "signs": "agree"}, "clean": {"rev-vdW-DF2": -2.57, "r²SCAN+rVV10": -2.59, "optB88-vdW": -2.54, "RPBE": -1.91}}, "rise_from_the_clean_face_eV": {"rev-vdW-DF2": 0.37, "r²SCAN+rVV10": 0.26, "optB88-vdW": 0.32, "RPBE": 0.57, "range": "0.31 eV, 82% of their mean size (0.11 eV without RPBE)", "signs": "agree"}, "in_rev-vdW-DF2": {"bonded": "I to 1 Rh and 1 Si", "bonded_on_the_clean_face": "I to 2 Rh and 1 Si", "bonds_to_the_slab_Å": {"I1–Si(s)": [2.58], "I1–Rh(s)": [3.07]}, "bader_charge_e": -0.26, "work_function_eV": {"the_layer_alone": 5.37, "with_it": 5.36}, "wavenumbers_cm-1": "47 66 121", "to_the_nearest_spectators_Å": ["I1–F(l) 3.31", "I1–F(l) 3.38", "I1–F(l) 3.45"], "structure_Å": "I1 0.00 0.00 2.38; Rh(s) 0.84 0.28 -0.57; Si(s) -1.39 0.05 0.21; F(l) -0.59 -3.25 2.52; F(l) -3.30 -0.34 3.03; F(l) 0.07 3.43 2.75"}, "run_times": ["a search for a fragment's layers with the learned potential PET-MAD (144 atoms): 4,945 s on 16 vCPUs (AMD EPYC).", "anneals by molecular dynamics, and relaxations with a learned potential, and not DFT (124 atoms): 67 s on one shared H100.", "relaxations with a learned potential, and not DFT, 2 runs (124 to 125 atoms): 1 s each on one shared H100.", "rev-vdW-DF2 relaxation of a slab in our DFT code, 10 runs (124 to 125 atoms): 83 to 341 s each on 16 vCPUs (AMD EPYC, Intel Xeon).", "rev-vdW-DF2 single point on a slab in our DFT code, with a search for lower electronic states, 4 runs (124 to 125 atoms): 65 to 423 s each on 16 vCPUs (AMD EPYC, Intel Xeon).", "a search for a fragment's poses with the learned potential PET-MAD (97 atoms): 82 s on 16 vCPUs (Intel Xeon).", "a search for a fragment's poses among spectators with the learned potential PET-MAD (125 atoms): 444 s on 16 vCPUs (AMD EPYC).", "r²SCAN+rVV10 single point on a slab in our DFT code, with a search for lower electronic states, 2 runs (124 to 125 atoms): 131 to 158 s each on 16 vCPUs (AMD EPYC).", "optB88-vdW single point on a slab in our DFT code, with a search for lower electronic states, 2 runs (124 to 125 atoms): 32 to 39 s each on 16 vCPUs (AMD EPYC).", "RPBE single point on a slab in our DFT code, with a search for lower electronic states, 2 runs (124 to 125 atoms): 31 to 34 s each on 16 vCPUs (AMD EPYC).", "rev-vdW-DF2 force constants of an adsorbate by finite differences in our DFT code (125 atoms): 121 s on 16 vCPUs (AMD EPYC)."]}